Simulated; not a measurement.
{"subject": "Diffusion of one Cu adatom on Cu(111) with Mn in a quarter of its top layer", "series": ["Adatoms on Cu(111) with Mn in a quarter of its top layer, in which the adatom changes", "Cu adatoms on Cu(111), with a solute in a quarter of its top layer, in which the solute changes"], "substrate": "The cell has Cu₆₀Mn₄ and one adatom, in 10.08 × 10.08 Å at 60°, and is 21.7 Å high. It was cut from the fcc crystal (a = 3.564 Å in PBEsol), with close-packed rows along x, and its lowest 32 atoms are held. The added element's arrangement is a chosen model, p(2×2), and wasn't compared with others, such as mixed, clustered or misfitted ones. In PBEsol the slab's moments of over 0.3 μB are all parallel. The clean slab was relaxed in each semilocal method, also from one random shake, which found nothing lower by over 0.02 eV. No other reconstruction was tried, whatever the real face does.", "method": {"PBEsol": "Plane-wave PAW in the DFT code, with a cutoff of 420 eV (the middle of a smooth one), 3 × 3 k-points centred on Γ, Gaussian smearing of 0.15 eV extrapolated to zero, and a dipole correction. Spin is collinear, with a free moment. Each site and saddle is converged to 0.03 eV/Å on DFT's own forces, and each saddle's DFT curvature along its path is negative or nearly zero, unless a doubt says otherwise. Forces had an SCF tolerance of 1e-6 eV an atom, which is looser than the default. Each energy had the default, and the program's search for lower electronic states. In a magnetic slab that search keeps the order of the slab's moments.", "r²SCAN+rVV10": "Converged in the same way at its own lattice constant (-0.1%), with a cutoff of 510 eV. Its points began at PBEsol's, and it had no search of its own for other sites or paths.", "RPBE": "Converged in the same way at its own lattice constant (+3.1%), with a cutoff of 420 eV. Its points began at PBEsol's, and it had no search of its own for other sites or paths.", "search": "The learned potential PET-OMat-S v1.0.0, corrected to this case's 10 PBEsol points, proposed the structures. From 10 unlike places it found 2 sites and traced 1 path between sites, and 5 exchanges with one surface atom, of which DFT followed the lowest if it came within about 0.6 eV of the hops. Every energy here is DFT's, but which sites a saddle joins, and the stability of each point in other directions, rest on that corrected potential. An exchange that DFT didn't follow can still end far below the adatom's lowest site.", "left_out": "The energies have no zero-point or thermal part, and no spin–orbit coupling. The cell is neutral, and the surface has no defects but those named."}, "known_errors": ["No measurement on a strained, capped, alloyed or partly covered metal was compared. Against 87 measured barriers on flat faces, mostly of metals, r²SCAN+rVV10's median error is 26% (0.08 eV), more often too high than too low, which misses our mark of 20%. Between cases that share an adatom or a substrate and differ by over 0.1 eV, it has the right order in 169 of 186 pairs, with a mean error of 47% of the mean difference. The measurements have errors too, and those of different laboratories sometimes differ severalfold. On the 67 that all three have, the median errors are 25% in r²SCAN+rVV10, 26% in PBEsol and 19% in RPBE.", "Against 26 measured adsorption energies of metal atoms, nearly all on metals, r²SCAN+rVV10's median error is 26% (0.53 eV; always guessing the measured median gives 15%), and it binds too strongly in 21. That misses our mark of 10%.", "A harder search from other starts, begun on another potential, was made for 24 random cases of this sort. It changed none of 31 barriers by over 0.03 eV, and 2 more had a value in only one of the searches. Rearranged structures are only met by chance, and it met one over 0.1 eV below the usual search's lowest in 1 of those cases. In one its lowest site was 1.6 eV (20%) higher.", "In 15 random cases on flat metals, two more layers with a finer k-mesh and more vacuum changed barriers by a mean of 0.01 eV (2% of their mean size) and at most 0.03 eV, and adsorption energies by a mean of 0.04 eV (1% or less of their mean size) and at most 0.14 eV. In 1 case the larger cell gave no barrier. In one more the two cells' lowest sites were unlike structures, 2.8 eV apart.", "In 11 random cases on flat metals, a wider cell changed barriers by a mean of 0.01 eV (3% of their mean size) and at most 0.07 eV, and adsorption energies by a mean of 0.04 eV (1% of their mean size) and at most 0.11 eV. In one more the two cells' lowest sites were unlike structures, 1.1 eV apart."], "meanings": "An adsorption energy is from the clean slab and the free atom, and is negative where the atom binds. A barrier for hopping is the highest saddle on the lowest route that was found from the adatom's lowest site to a copy of it, less that site's energy. A structure counts as rearranged, and not as a site, if an atom of the slab has left its place, or if the adatom lies over 2 Å below where it would touch the slab from above (by covalent radii).", "energies_eV": {"barrier for hopping, in the easiest direction": {"PBEsol": 0.253, "r²SCAN+rVV10": 0.411, "RPBE": 0.225}, "adsorption energy": {"PBEsol": -3.262, "r²SCAN+rVV10": -3.342, "RPBE": -2.427}}, "agreement_between_methods": ["The barrier for hopping spans 0.186 eV among these 3 methods, or 63% of their mean size.", "The adsorption energy spans 0.915 eV among these 3 methods, or 30% of their mean size.", "They agree on the sign of each energy that more than one of them gives."], "rates_per_second": {"about": "At 25, 100, 250 and 400 °C, for crossing one copy of that saddle from the site that its barrier counts from, by transition-state theory with no tunnelling or recrossing. Every method takes PBEsol's prefactors, which treat the adatom alone, on a held slab, as a quantum harmonic oscillator. The prefactors haven't been checked against measurements, and an error of 0.1 eV in a barrier changes a rate 49-fold at 25 °C and 5.6-fold at 400 °C.", "hopping, in the easiest direction": {"prefactor": "2.2e12, 2.2e12, 2.2e12, 2.2e12 (from vibrations of 2.7, 2.7 and 5.7 THz at the site, and 3.4 and 5.8 THz across the saddle)", "PBEsol": "1.2e8, 8.4e8, 8.0e9, 2.8e10", "r²SCAN+rVV10": "2.5e5, 6.2e6, 2.4e8, 1.8e9", "RPBE": "3.5e8, 2.0e9, 1.5e10, 4.5e10", "fastest_over_slowest": "1.4e3, 3.3e2, 62, 25"}}, "routes_in_PBEsol": {"barrier for hopping, in the easiest direction": "Routes of this height span the whole plane. On the corrected potential one of them has 2 moves, of 2.9 and 2.9 Å, and advances by (2.5, 4.4) Å."}, "sites_and_saddles_in_PBEsol": {"lowest site": {"place": "an fcc hollow (above no atom of the second layer)", "nearest_neighbours_A": "3 Cu at 2.35", "height_over_the_clean_slab's_outermost_atom_A": 1.66, "most_displaced_atom_of_the_slab": "Cu, by 0.05 Å", "adatom's_Bader_charge_e": 0.0, "adatom's_Hirshfeld_moment_muB_along_the_top_layer's": 0.0, "change_in_the_work_function_eV": -0.34, "atoms_around_the_adatom_A": "Cu 0.00 0.00 0.00; Cu 0.00 1.50 -1.81; Cu -1.30 -0.75 -1.81; Cu 1.30 -0.75 -1.81; Mn -2.51 1.45 -1.62; Mn 0.00 -2.90 -1.62; Mn 2.51 1.45 -1.62; Cu -1.26 0.73 -3.83; Cu 0.00 -1.46 -3.83; Cu 1.27 0.73 -3.83"}, "saddle of the hop": {"energy_over_the_lowest_site_eV": 0.253, "place": "a bridge", "nearest_neighbours_A": "1 Cu at 2.28, 1 Mn at 2.36", "height_over_the_clean_slab's_outermost_atom_A": 1.74, "most_displaced_atom_of_the_slab": "Mn, by 0.13 Å", "adatom's_Bader_charge_e": -0.02, "adatom's_Hirshfeld_moment_muB_along_the_top_layer's": 0.12, "change_in_the_work_function_eV": -0.35, "adatom's_rough_share_of_the_motion_along_the_path": 0.96, "atoms_around_the_adatom_A": "Cu 0.00 0.00 0.00; Cu -0.58 1.03 -1.95; Mn 0.73 -1.25 -1.86; Cu 1.92 0.95 -1.74; Cu -1.77 -1.18 -1.76; Cu -3.09 0.99 -1.86; Cu 0.70 3.18 -1.85; Cu -0.56 -3.40 -1.85; Cu 3.23 -1.21 -1.86; Cu 0.71 0.25 -3.93; Mn -1.82 3.17 -1.74"}, "other site 1": {"energy_over_the_lowest_site_eV": 0.036, "place": "an hcp hollow (above an atom of the second layer)", "nearest_neighbours_A": "3 Cu at 2.35", "height_over_the_clean_slab's_outermost_atom_A": 1.66, "most_displaced_atom_of_the_slab": "Cu, by 0.06 Å", "adatom's_Bader_charge_e": 0.01, "adatom's_Hirshfeld_moment_muB_along_the_top_layer's": 0.03, "change_in_the_work_function_eV": -0.36, "atoms_around_the_adatom_A": "Cu 0.00 0.00 0.00; Cu 1.30 0.75 -1.81; Cu 0.00 -1.50 -1.81; Cu -1.30 0.75 -1.81; Mn 2.51 -1.45 -1.62; Mn 0.00 2.90 -1.62; Mn -2.52 -1.45 -1.62; Cu 0.00 0.00 -3.85"}}, "clean_surface": {"work_function_eV": {"PBEsol": 4.82, "r²SCAN+rVV10": 4.67, "RPBE": 4.46}, "top_layer's_d_band_centre_from_the_Fermi_level_eV": {"PBEsol": {"Cu": -2.75, "Mn": -0.84}}, "largest_Hirshfeld_moment_of_an_atom_muB": {"PBEsol": 3.82, "r²SCAN+rVV10": 4.22, "RPBE": 4.04}}, "free_atom": {"moment_muB": {"PBEsol": 1.0, "r²SCAN+rVV10": 1.0, "RPBE": 1.0}}, "run_times": ["r²SCAN+rVV10 relaxation of a bulk metal in the DFT code (1 atoms): 8 s on 8 vCPUs (AMD EPYC).", "r²SCAN+rVV10 relaxation of a clean slab (64 atoms): 544 s on 16 vCPUs (AMD EPYC).", "PBEsol relaxation of a bulk metal in the DFT code (1 atoms): 7 s on 8 vCPUs (AMD EPYC).", "PBEsol relaxation of a clean slab, 2 runs (64 atoms): 39 to 320 s each on 16 vCPUs (AMD EPYC).", "search for sites and paths on the learned potential PET-OMat-S v1.0.0 (65 atoms): 170 s on 8 vCPUs (Intel Xeon).", "PBEsol single points that steer the search in the DFT code, 3 runs (65 atoms): 75 to 90 s each on 16 vCPUs (AMD EPYC).", "search for sites and paths on the learned potential PET-OMat-S v1.0.0, corrected to the DFT points so far, 5 runs (65 atoms): 78 to 152 s each on 8 vCPUs (AMD EPYC, Intel Xeon).", "PBEsol points that settle a minimum, and its search for lower states, in the DFT code, 2 runs (65 atoms): 279 to 342 s each on 16 vCPUs (AMD EPYC).", "PBEsol points that settle a saddle, and its search for lower states, in the DFT code (65 atoms): 398 s on 16 vCPUs (AMD EPYC).", "PBEsol single point of a clean slab, with the search for lower states, in the DFT code (64 atoms): 311 s on 16 vCPUs (AMD EPYC).", "PBEsol states of a free atom in the DFT code (1 atoms): 11 s on 8 vCPUs (AMD EPYC).", "PBEsol single points for the adatom's vibrations in the DFT code, 2 runs (65 atoms): 179 to 207 s each on 16 vCPUs (AMD EPYC).", "r²SCAN+rVV10 single point of a clean slab, with the search for lower states, in the DFT code (64 atoms): 504 s on 16 vCPUs (AMD EPYC).", "r²SCAN+rVV10 states of a free atom in the DFT code (1 atoms): 30 s on 8 vCPUs (AMD EPYC).", "r²SCAN+rVV10 points that settle a minimum, and its search for lower states, in the DFT code, 2 runs (65 atoms): 469 to 600 s each on 16 vCPUs (AMD EPYC).", "r²SCAN+rVV10 points that settle a saddle, and its search for lower states, in the DFT code (65 atoms): 677 s on 16 vCPUs (AMD EPYC).", "RPBE relaxation of a bulk metal in the DFT code (1 atoms): 6 s on 8 vCPUs (AMD EPYC).", "RPBE relaxation of a clean slab, 2 runs (64 atoms): 53 to 286 s each on 16 vCPUs (AMD EPYC).", "RPBE single point of a clean slab, with the search for lower states, in the DFT code (64 atoms): 270 s on 16 vCPUs (AMD EPYC).", "RPBE states of a free atom in the DFT code (1 atoms): 11 s on 8 vCPUs (AMD EPYC).", "RPBE points that settle a minimum, and its search for lower states, in the DFT code, 2 runs (65 atoms): 321 to 334 s each on 16 vCPUs (AMD EPYC).", "RPBE points that settle a saddle, and its search for lower states, in the DFT code (65 atoms): 429 s on 16 vCPUs (AMD EPYC)."]}